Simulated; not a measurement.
{"film": "amorphous In–Ga oxide (In:Ga = 3:1)", "defect": "one added H", "method": "Plane-wave PAW DFT in VASP 6.6.1, with the potentials In_d, Ga_d_GW, Zn, O and H, at 450 eV, in a periodic amorphous cell of about 72 metal atoms, made self-consistent at the one k-point (¼, ¼, ¼). Each run begins with a rough one in PBEsol, which in a charged cell gives a BRMIX warning, as it starts from neutral atoms. Every run is a single point at a structure that r²SCAN relaxed in our DFT code, in a cell that a learned potential had quenched. A defect's structure is a minimum from a search about one site. It needn't be the lowest there, nor its charge the stable one. The cell has one defect for about 100 O, and a uniform background cancels any charge. Its O are matched to the perfect film's by the least movement, which also names any vacant site, and a distance from the defect is from the nearest of that site and its H. r²SCAN and LAK are meta-GGAs, and HSE06 is a screened hybrid. A shift is a core electron's binding energy, as XPS sees it, less its element's mean in the perfect cell. An initial-state shift has no hole, and is that of the depth of r²SCAN's 1s level, for the metals too. A shift with the hole comes from the cost in total energy of taking an electron from one atom's O 1s, In 3d, Ga 2p or Zn 2p shell and out of the cell, while the valence electrons relax, without spin, and the atoms and the other core electrons are held. That cost less the 1s level's depth is set against its mean over eight O, or two atoms of that metal, drawn at random from the perfect cell, and the difference is added to the initial-state shift. A defect's cell is aligned with the perfect one on the levels of the half of the atoms that lie furthest from the defect. The atoms described are any hydroxyl's O, the nearest metal to any H on metal and, where electrons are trapped, the nearby metal or pair of metals whose spheres gain most s electrons in r²SCAN. Beside an H, those must also match the metals that hold the electrons in our DFT code. If that leaves no O or no metal, the most changed one is added, which is that within 4 Å whose 1s level the defect moves most, up or down. In, Ga and Zn count as bonded to O within 2.65, 2.35 and 2.5 Å, and to H within 2.45, 2.2 and 2.25, and H to O within 1.3.", "film's_making": "The film is modelled by 8 cubic, periodic and stoichiometric cells of 180 atoms, with no surface and no hydrogen of their own. A learned potential cooled each from a melt, at 10 K/ps from 1,900 to 700 K, at no pressure. r²SCAN relaxed the cells to zero pressure, though a cube keeps a shear stress of about 1 GPa, and aged them: it put a vacancy (neutral, and +2) or a proton at each O, or a hydride beside each metal atom, relaxed, undid that and relaxed again, and kept any form that was over 0.04 eV lower with no O–O or metal–metal bond. A wider search can still find lower ones. A sputtered or ALD film isn't made so, and its structure may differ.", "known_errors": "An initial-state shift can have the wrong sign beside a defect: in our first 450 or so defects, r²SCAN's hole added 0.4 to 1.0 eV at a hydroxyl, and took 0.3 to 1.0 eV from a metal with trapped electrons, 0.2 ± 0.1 from a hydride's metal and 0.1 ± 0.2 from an O beside a vacancy. Beside a charged defect that was alone, with no free carriers, the shifts would be roughly 0.2 eV higher for each positive charge and lower for each negative one, which can be 100% of them, and that isn't added. The few drawn atoms leave the zero of the shifts with a hole unsure by about 0.04 eV, or 8% of a shift of 0.5 eV. In five defects' cells, a cutoff of 600 eV or four k-points moved r²SCAN's shifts by at most 0.01 eV, or 2% of their mean size. Between gases, such shifts were within about 5% of those of PySCF with all electrons, though each metal had only two or three gases. No larger cell was tried, and no second code has repeated a film.", "lab_check": "Against hydroxyls' measured O 1s shifts in eight crystalline hydroxides and oxyhydroxides, r²SCAN's were 14% (0.16 eV) off on average, mostly too small, which passes our bar of 25%. LAK's and HSE06's were 12% off. In amorphous InGaZnO₄, ZnGa₂O₄ and ZnAl₂O₄, seven separations of O 1s from a metal's line, less the same in that metal's own oxide, were 92% (0.23 eV) off in r²SCAN, which misses that bar, though the sources themselves scatter by 0.1 to 0.3 eV. The shifts of metal–metal bonds in GaSe and InSe had the right sign and were 33% too small, but are too few for a test. No shift at a vacancy or a hydride was checked.", "series": "XPS shifts: added H atoms in amorphous In–Ga oxide (In:Ga = 3:1)", "cell": {"name": "cell 3, site 130", "atoms_with_no_defect": "In54 Ga18 O108", "side_Å": 13.35, "film's_density_g/cm³": 6.51}, "charge": "+1", "hydrogen_is": "a hydroxyl", "atoms_within_4_Å_of_the_defect_or_described_below,_by_their_numbers_in_this_cell,_xyz_in_Å": "H 180: 0.00 0.00 0.00; O 150: 0.53 0.63 0.53; O 115: -1.46 -1.43 -0.59; Ga 62: 2.45 0.49 0.37; In 9: -0.50 1.14 2.44; O 148: 1.12 1.84 -1.94; O 120: 0.63 -1.16 -2.61; O 130: -2.39 0.70 1.57; Ga 65: -0.65 -2.87 0.18; O 135: 1.16 -2.88 0.03; Ga 55: 0.34 0.59 -3.09; In 36: 0.31 3.11 -0.57; O 100: 3.31 -0.76 -0.62; In 33: -3.22 -1.09 0.66; O 123: -0.82 3.13 1.28; O 116: 2.81 0.04 2.10; In 26: -1.40 -1.85 -2.75; O 165: -2.04 2.64 -1.37; In 31: 2.27 -2.27 -1.71; O 76: -1.54 0.29 -3.29; O 141: -1.35 -2.79 1.97; In 6: -2.75 2.54 0.58; O 149: 3.08 2.20 0.46; O 160: 0.30 -0.27 3.89", "atoms": [{"line": "O 1s of atom 150", "is": "a hydroxyl's O", "neighbours_(and_how_many_O_each_metal_has)": "Ga at 1.93 Å (4 O), In at 2.23 Å (6 O); H at 0.980 Å", "from_the_defect_Å": 0.98, "in_the_perfect_film": "Ga at 1.85 Å (4 O), In at 2.11 Å (6 O), In at 2.20 Å (6 O)", "moved_from_there_Å": 0.42, "initial-state_shift_in_r²SCAN_eV": 1.31, "of_which_the_change_from_the_perfect_film_eV": 1.72, "shift_with_the_hole_eV": {"r²SCAN": 2.11, "LAK": 2.26, "HSE06": 2.12}}, {"line": "Ga 2p of atom 62", "is": "the most changed metal within 4 Å", "neighbours": "O at 1.81, 1.82, 1.83 and 1.93 Å; nearest metal Ga at 3.05 Å", "from_the_defect_Å": 2.53, "in_the_perfect_film": "O at 1.83, 1.84, 1.85 and 1.86 Å; nearest metal Ga at 3.08 Å", "moved_from_there_Å": 0.11, "initial-state_shift_in_r²SCAN_eV": 0.11, "of_which_the_change_from_the_perfect_film_eV": 0.5, "shift_with_the_hole_eV": {"r²SCAN": 0.22, "LAK": 0.22, "HSE06": 0.23}}], "other_atoms_within_4_Å": {"columns": "the atom (and its neighbours), its distance from the defect in Å, its initial-state shift in r²SCAN, and the change in that from the perfect film, in eV", "rows": ["O 115 (In2Ga) 2.12 -0.03 0.32", "In 9 (6 O) 2.74 0.20 0.33", "O 148 (In2Ga) 2.90 0.19 0.36", "O 120 (In2Ga) 2.93 -0.22 0.07", "O 130 (In3) 2.95 0.32 0.16", "Ga 65 (4 O) 2.95 -0.12 0.12", "O 135 (In2Ga) 3.10 -0.03 0.04", "Ga 55 (4 O) 3.17 0.38 0.09", "In 36 (5 O, was 6 O) 3.18 0.17 0.49", "O 100 (In2Ga) 3.45 -0.05 0.15", "In 33 (5 O) 3.46 0.04 0.07", "O 123 (In3Ga) 3.47 0.59 0.38", "O 116 (InGa2) 3.51 -0.07 0.14", "In 26 (6 O) 3.60 -0.13 0.12", "O 165 (In4) 3.60 0.53 0.12", "In 31 (6 O) 3.64 -0.19 0.02", "O 76 (In3Ga) 3.65 0.71 0.06", "O 141 (In2Ga) 3.67 0.50 0.02", "In 6 (5 O) 3.79 0.26 0.13", "O 149 (InGa2) 3.82 0.06 0.36", "O 160 (In4) 3.91 0.28 0.09"]}, "initial-state_shifts_in_r²SCAN_of_the_cell's_107_O_other_than_a_hydroxyl's": {"mean_change_from_the_perfect_film_of_the_13_within_4_Å_eV": 0.17, "greatest_eV": {"here": 0.78, "at_the_same_sites_in_the_perfect_film": 0.73}, "number_over_+0.8_eV": {"here": 0, "at_the_same_sites_in_the_perfect_film": 0}}, "rough_addition_to_the_shifts_beside_the_defect_if_it_were_alone,_with_no_background_or_free_carriers,_as_a_point_charge_in_the_film's_calculated_static_permittivity_eV": 0.17, "mean_seconds_for_one_hole_on_16_vCPUs,_with_the_last_two_starting_from_r²SCAN's_orbitals": {"the start in PBEsol": 293, "r²SCAN": 395, "LAK": 512, "HSE06": 2605}, "run_times": ["r²SCAN ground state, with core levels and field gradients, in VASP, 2 runs (180 to 181 atoms): 660 to 918 s each on 16 vCPUs (AMD EPYC, Intel Xeon).", "single points with a core hole in r²SCAN, then LAK, then HSE06, in VASP, 2 runs (181 atoms): 3,679 to 3,936 s each on 16 vCPUs (AMD EPYC, Intel Xeon).", "LAK ground state, with core levels and field gradients, in VASP (181 atoms): 1,024 s on 16 vCPUs (AMD EPYC).", "HSE06 ground state, with core levels and field gradients, in VASP (181 atoms): 3,097 s on 16 vCPUs (AMD EPYC)."]}